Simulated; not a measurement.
{"formula": "Ag2AuZn", "space_group": "P4/mmm", "property": "plasma frequency and Fermi velocity", "method": {"name": "r²SCAN", "program": "The DFT code and BoltzTraP2 26.3.1", "known_error": "In our tests on 28 metals, its plasma frequencies missed the measured ones by 13% in the median and were mostly too high, most of all in the magnets Fe and FeSn, at 1.7 and 2.6 times the measured."}, "notes": ["BoltzTraP2 interpolated the bands from 715 irreducible k-points. The sums over the Fermi surface are at 300 K, without spin–orbit coupling. The plasma frequency is Drude's, unscreened. All electrons are taken to have one mean free path λ, which isn't calculated. Correlations that make electrons heavier are left out."], "caution": "The crystal's structure or ground state is in some doubt; see the notes after the results.", "structure": {"cell": {"a": 3.964, "c": 4.205}, "sites": [["Ag", "2e", 0, 0.5, 0.5], ["Au", "1a", 0, 0, 0], ["Zn", "1c", 0.5, 0.5, 0]], "relaxed_in": "r²SCAN", "starting_structure": "a calculated one from the Alexandria database"}, "values": {"plasma_frequency_eV": 8.32, "rms_fermi_velocity_1e5_m_per_s": 12.8, "resistivity_times_mean_free_path_1e-16_ohm_m2": 9.34, "lowest_plasma_frequency_eV": 8.25, "highest_plasma_frequency_eV": 8.36, "resistivity_times_mean_free_path_along_best_axis_1e-16_ohm_m2": 9.24, "resistivity_times_mean_free_path_along_worst_axis_1e-16_ohm_m2": 9.54}, "ground_state": {"method": "r²SCAN", "program": "dft", "energy_above_hull_meV_per_atom": 33, "magnetic_order": "none"}, "notes_on_the_results": {"notes": ["The plasma frequency is 8.36 eV in the ab plane and 8.25 along c, with a root mean square of 8.32. On their own k-mesh, these sums have 0.27 states per eV and atom at the Fermi level.", "The resistivity times λ is 9.24 × 10⁻¹⁶ Ω m² in the ab plane and 9.54 along c, with a harmonic mean of 9.34.", "The remaining notes are on the crystal's structure and ground state.", "The crystal's relaxation began in space group Pmmm with 4 atoms in the primitive cell, and ended within 0.03 Å of the higher symmetry of space group P4/mmm.", "Another structure of this formula, one from Alexandria in space group I4/mmm, lies 22 meV per atom below the crystal."]}, "run_times": {"this_property": ["r²SCAN single point with band energies, 5 runs (4 atoms, 640 k-points): from 15 s (bands at 120 k-points) to 26 s (bands at 715 k-points) on 4 vCPUs (Intel Xeon), summing to 96 s.", "BoltzTraP2, band interpolation and Boltzmann transport, 3 runs (4 atoms, 3 bands): from 6 s (120 irreducible k-points) to 8 s (715 irreducible k-points) on 4 vCPUs (AMD EPYC), summing to 21 s.", "Together these used 7.8 vCPU-minutes."]}}